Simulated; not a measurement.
{"formula": "AgAu14Sn", "space_group": "P4/mmm", "property": "Mössbauer parameters", "of": {"nucleus": "197Au"}, "method": {"name": "r²SCAN", "program": "dft", "known_error": "Those of linear gold(I) were 11 to 38% too small, and those of square-planar gold(III) up to 1.9 mm/s off, most of all where the measured one is near zero."}, "notes": ["Spin–orbit coupling is left out, which can move the gradients at and beside Au and Sn. In our tests it moved some heavy elements' by next to nothing, and Bi's in Bi₂Se₃ by over half.", "Where the asymmetry is near 1, the signs and Vzz's axis say little."], "caution": "Some of these results are doubtful; see the notes after them.", "values": {"sites": {"Au1": {"isomer_shift_mm_per_s": null, "quadrupole_splitting_mm_per_s": -0.04, "Vzz_1e21_V_per_m2": -0.35, "asymmetry": 0, "Vzz_axis": "along c"}, "Au2": {"isomer_shift_mm_per_s": null, "quadrupole_splitting_mm_per_s": 0.13}, "Au3": {"isomer_shift_mm_per_s": null, "quadrupole_splitting_mm_per_s": 0.17, "Vzz_1e21_V_per_m2": 1.38, "asymmetry": 0.96, "Vzz_axis": "at right angles to c (towards a neighbouring Au)"}, "Au4": {"isomer_shift_mm_per_s": null, "quadrupole_splitting_mm_per_s": -0.9, "Vzz_1e21_V_per_m2": -7.82, "asymmetry": 0.71, "Vzz_axis": "along c"}, "Au5": {"isomer_shift_mm_per_s": null, "quadrupole_splitting_mm_per_s": -0.38, "Vzz_1e21_V_per_m2": -3.44, "asymmetry": 0.47, "Vzz_axis": "at right angles to c"}}}, "structure": {"cell": {"a": 5.851, "c": 8.337}, "sites": [["Ag", "1a", 0, 0, 0], ["Au", "1b", 0, 0, 0.5], ["Au", "1d", 0.5, 0.5, 0.5], ["Au", "2e", 0, 0.5, 0.5], ["Au", "2f", 0, 0.5, 0], ["Au", "8r", 0.248, 0.248, 0.2519], ["Sn", "1c", 0.5, 0.5, 0]], "relaxed_in": "r²SCAN", "starting_structure": "a calculated one from the Alexandria database"}, "ground_state": {"method": "r²SCAN", "program": "dft", "energy_above_hull_meV_per_atom": 21, "magnetic_order": "none"}, "notes_on_the_results": {"notes": ["The parameters are for atoms at rest. Velocities are for the γ ray of 77.3 keV. The splitting has the sign of eQVzz, for the ground level's tabulated quadrupole moment Q of +547 mb (Stone, IAEA, INDC(NDS)-0833, 2021). A site's number counts its element's sites in the structure's order.", "At Au1 the isomer shift comes out as −0.73 mm/s.", "At Au2 the isomer shift comes out as −0.93 mm/s.", "At Au2, a coarser mesh of k-points changes the quadrupole splitting by 0.05 mm/s.", "So its gradient, in 10²¹ V/m², isn't given as a value: Vzz = +1.24 along c and η = 0.", "At Au3 the isomer shift comes out as −1.02 mm/s.", "At Au3, a coarser mesh of k-points changes the quadrupole splitting by 0.04 mm/s.", "At Au4 the isomer shift comes out as −0.12 mm/s.", "At Au5 the isomer shift comes out as −0.55 mm/s.", "At Au5, a coarser mesh of k-points changes the quadrupole splitting by 0.06 mm/s.", "By Löwdin's projections in the DFT code, Au3's d orbitals hold 9.78 electrons, and dxy + dx²−y² − (dxz + dyz)/2 − dz² is 0.00, with z along the axis of Vzz; Au4's d orbitals hold 9.76 electrons, and dxy + dx²−y² − (dxz + dyz)/2 − dz² is −0.02, with z along the axis of Vzz; Au5's d orbitals hold 9.77 electrons, and dxy + dx²−y² − (dxz + dyz)/2 − dz² is −0.01, with z along the axis of Vzz. These counts move charge from anions to cations, so they compare only between sites with like neighbours, and to about 0.03 electron. A positive imbalance makes Vzz more positive, but uneven p orbitals, which aren't counted, often outweigh it.", "The isomer shift is against a source in Pt, from the density at the nucleus by a straight line that is fitted to the measured shifts of 12 sites. It misses those by nearly a fifth of their range, so the shift isn't given as a value."]}, "run_times": {"this_property": ["r²SCAN single point with electric field gradients (16 atoms, 640 k-points): 66 s on 4 vCPUs (Intel Xeon).", "r²SCAN single point with electric field gradients on a coarser k-mesh as a check (16 atoms, 288 k-points): 45 s on 4 vCPUs (Intel Xeon).", "r²SCAN single point (16 atoms, 720 k-points): 44 s on 16 vCPUs (Intel Xeon).", "Together these used 19 vCPU-minutes."]}}